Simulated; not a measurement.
{"formula": "C11H8N2", "space_group": "P-1", "property": "band gap", "method": {"name": "HSE06, without phonons or spin–orbit coupling, but for the values that name the coupling", "program": "dft", "known_error": ""}, "notes": ["Coordinates of k are in the reciprocal axes of the conventional cell."], "structure": {"cell": {"a": 6.893, "b": 7.163, "c": 9.184, "alpha": 104.69, "beta": 96.84, "gamma": 105.56}, "sites": [["C", "2i", 0.0073, 0.0762, 0.2778], ["C", "2i", 0.0141, 0.6082, 0.3319], ["C", "2i", 0.0666, 0.7434, 0.4853], ["C", "2i", 0.0754, 0.2118, 0.424], ["C", "2i", 0.1745, 0.4974, 0.7616], ["C", "2i", 0.1862, 0.6208, 0.9121], ["C", "2i", 0.2027, 0.0192, 0.7841], ["C", "2i", 0.2749, 0.1637, 0.9429], ["C", "2i", 0.2779, 0.8379, 0.5485], ["C", "2i", 0.3444, 0.9734, 0.6947], ["C", "2i", 0.3683, 0.496, 0.7246], ["H", "2i", 0.1181, 0.0412, 0.2097], ["H", "2i", 0.1439, 0.5869, 0.2811], ["H", "2i", 0.1496, 0.208, 0.9884], ["H", "2i", 0.2389, 0.2837, 0.4664], ["H", "2i", 0.3419, 0.0936, 1.0204], ["H", "2i", 0.3881, 0.8012, 0.4801], ["H", "2i", 0.3959, 0.2995, 0.9454], ["H", "2i", 0.5076, 0.0461, 0.7417], ["N", "2i", 0.2002, 0.721, 0.036], ["N", "2i", 0.4695, 0.501, 0.2983]], "relaxed_in": "r²SCAN+rVV10", "starting_structure": "a measured one from the Crystallography Open Database"}, "values": {"band_gap_eV": 3.19, "gap_type": "indirect", "valence_top_at": "zone-boundary point k = (0.5, −0.5, 0)", "conduction_bottom_at": "zone-boundary point k = (0, 0.5, −0.5)", "least_direct_gap_eV": 3.27, "least_direct_gap_at": "zone-boundary point k = (0, 0.5, −0.5)", "band_gap_with_spin_orbit_eV": 3.19}, "ground_state": {"method": "r²SCAN+rVV10", "program": "dft", "energy_above_hull_meV_per_atom": 270, "band_gap_eV": 2.53, "magnetic_order": "none"}, "notes_on_the_results": {"notes": ["Spin–orbit coupling doesn't change the gap in r²SCAN on this structure, and so is taken not to change HSE06's.", "The remaining notes are on the crystal's structure and ground state.", "Its volume ends 9% smaller than in the measured structure from which it began. The calculation leaves out thermal and zero-point expansion."]}, "run_times": {"this_property": ["HSE06 single point with band energies (42 atoms, 30 k-points, bands at 6 k-points): 19 s on 32 vCPUs (AMD EPYC).", "r²SCAN single point, 2 runs (42 atoms): 7 s (30 k-points) and 16 s (112 k-points) on 16 vCPUs (AMD EPYC).", "r²SCAN single point with band energies, 3 runs (42 atoms, 30 k-points): from 9 s (bands at 30 k-points) to 15 s (bands at 91 k-points) on 16 vCPUs (AMD EPYC), summing to 35 s.", "r²SCAN+SOC single point with band energies (42 atoms, 30 k-points, with a search for the band edges over many further k-points): 22 s on 16 vCPUs (AMD EPYC).", "Together these used 31 vCPU-minutes.", "Of these, the runs added for a study of the band edges with spin–orbit coupling (methods run: r²SCAN, r²SCAN+SOC) used 21 vCPU-minutes.", "A calculation may also rest on runs that weren't added for it."]}}